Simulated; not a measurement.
{"formula": "Y2ScPt2In3", "space_group": "Amm2", "property": "plasma frequency and Fermi velocity", "method": {"name": "r²SCAN", "program": "The DFT code and BoltzTraP2 26.3.1", "known_error": "In our tests on 28 metals, its plasma frequencies missed the measured ones by 13% in the median and were mostly too high, most of all in the magnets Fe and FeSn, at 1.7 and 2.6 times the measured."}, "notes": ["BoltzTraP2 interpolated the bands from 1364 irreducible k-points. The sums over the Fermi surface are at 300 K, without spin–orbit coupling. The plasma frequency is Drude's, unscreened. All electrons are taken to have one mean free path λ, which isn't calculated. Correlations that make electrons heavier are left out."], "structure": {"cell": {"a": 3.544, "b": 13.263, "c": 7.594}, "sites": [["Y", "4d", 0, 0.2106, 0], ["Sc", "2a", 0, 0, 0.3656], ["Pt", "4e", 0.5, 0.1588, 0.2936], ["In", "2b", 0.5, 0, 0.026], ["In", "4e", 0.5, 0.1131, 0.6705]], "relaxed_in": "r²SCAN", "starting_structure": "a calculated one from the Open Quantum Materials Database"}, "values": {"plasma_frequency_eV": 3.88, "rms_fermi_velocity_1e5_m_per_s": 4.87, "resistivity_times_mean_free_path_1e-16_ohm_m2": 17.3, "lowest_plasma_frequency_eV": 2.8, "highest_plasma_frequency_eV": 5.34, "resistivity_times_mean_free_path_along_best_axis_1e-16_ohm_m2": 9.9, "resistivity_times_mean_free_path_along_worst_axis_1e-16_ohm_m2": 29.8}, "ground_state": {"method": "r²SCAN", "program": "dft", "energy_above_hull_meV_per_atom": 34, "magnetic_order": "none"}, "notes_on_the_results": {"notes": ["The plasma frequency is 5.34 eV along a, 2.97 along b and 2.80 along c, with a root mean square of 3.88. On their own k-mesh, these sums have 0.54 states per eV and atom at the Fermi level.", "The resistivity times λ is 9.90 × 10⁻¹⁶ Ω m² along a, 26.0 along b and 29.8 along c, with a harmonic mean of 17.3."]}, "run_times": {"this_property": ["r²SCAN single point with band energies (8 atoms, 256 k-points, bands at 78 k-points): 24 s on 4 vCPUs (AMD EPYC).", "r²SCAN single point with band energies, 6 runs (8 atoms, 256 k-points): from 19 s (bands at 320 k-points) to 48 s (bands at 1,364 k-points) on 16 vCPUs (AMD EPYC), summing to 2.5 min.", "BoltzTraP2, band interpolation and Boltzmann transport, 4 runs (8 atoms, 5 bands): from 5 s (78 irreducible k-points) to 9 s (1,364 irreducible k-points) on 4 vCPUs (AMD EPYC), summing to 26 s.", "Together these used 44 vCPU-minutes."]}}